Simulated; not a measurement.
{"material": "amorphous Y₀.₆Ga₀.₄O₁.₅ on monolayer MoTe₂", "family": "amorphous insulators on monolayer channels", "design": {"channel": "MoTe2", "host": "Y", "guest": "Ga", "share": 0.4, "nitrogen": 0}, "what": "one cell of amorphous Y₀.₆Ga₀.₄O₁.₅", "formula": "Ga17Y25O63", "method": "Quenched from the melt with the learned potential PET-MAD, which also gave the vibrations, and relaxed with its cell in r²SCAN (our DFT code). The gap with vibrations is from one snapshot, so its difference from the gap at rest is noisy. A gap is at Γ. It passes over one filled level for every 20 anions, and up to as many empty ones that are spread over fewer than ten atoms. The optical permittivity is from r²SCAN in VASP.", "check_against_measurements": {"summary": "This method failed its check, against 20 barriers for holes by photoemission on MoS₂ and WS₂ of one or more layers. A change of insulator was 1.31 eV off (root mean square), where 0.5 was allowed and predicting no change gives 1.28. The values were 1.0 eV off, and the worst, one each of TiO₂ and ZnO, 2.5 eV. Three changes of channel on silica were 0.95 eV off, against 0.57. Six conduction edges by internal photoemission were from 0.4 eV too low to 1.4 eV too high. These figures are from before hydrogen was tethered to the anions in the melt. The channel's gap, which the barrier for electrons subtracts, is unchecked, as are the density, the permittivity and the bonds.", "properties": {}}, "caveats": ["By our own rule, a cell is partly crystallised if its cations' strongest Bragg peak is over half a perfect crystal's. Glassy ones have 0.15 to 0.4 of it, and some lie between.", "The hybrid's gaps of these glasses can miss those of real films by about 2 eV either way. Silica's is 9.9 eV against a measured 8.9 (Afanas'ev and Stesmans, 2000)."], "quench_ps": 14.4, "partly_crystallised": false, "density_g_cm3": 5.162, "optical_permittivity_zz": 3.689, "gap_ev": {"r2scan": 3.758, "hse06": 4.791, "dielectric_dependent_pbe0": 5.724, "dielectric_dependent_pbe0_with_vibrations": 5.555}, "cations": {"Ga": {"anions_around": 4.118, "median_bond_angstrom": 1.855}, "Y": {"anions_around": 6.72, "median_bond_angstrom": 2.319}}, "largest_force_left_ev_angstrom": 0.047, "structure_from_learned_potential": {"lattice_angstrom": [[11.259, 0.0, 0.0], [0.0, 11.259, 0.0], [0.0, 0.0, 11.259]], "sites_fractional": [["Ga", 0.0676, 0.1253, 0.0528], ["O", 0.6797, 0.2041, 0.0816], ["O", 0.712, 0.9511, 0.0071], ["Ga", 0.2417, 0.3135, 0.7976], ["Y", 0.7895, 0.6121, 0.3407], ["O", 0.1717, 0.4308, 0.3192], ["O", 0.8274, 0.208, 0.3143], ["Y", 0.1593, 0.5984, 0.2254], ["O", 0.3045, 0.8801, 0.9365], ["O", 0.6068, 0.3182, 0.4908], ["O", 0.6748, 0.9614, 0.2389], ["O", 0.9924, 0.9475, 0.4857], ["O", 0.6655, 0.7642, 0.4012], ["O", 0.1583, 0.9961, 0.0924], ["Y", 0.8209, 0.0956, 0.1571], ["Ga", 0.2027, 0.7153, 0.6342], ["Y", 0.8981, 0.5825, 0.0533], ["O", 0.884, 0.729, 0.4693], ["Ga", 0.6225, 0.7268, 0.5509], ["Y", 0.7066, 0.3668, 0.9464], ["O", 0.8971, 0.3468, 0.8906], ["Ga", 0.1687, 0.3558, 0.0345], ["Y", 0.9565, 0.1896, 0.7957], ["Y", 0.2036, 0.221, 0.3068], ["O", 0.8359, 0.2257, 0.6375], ["O", 0.0542, 0.2828, 0.4349], ["O", 0.7552, 0.5551, 0.922], ["Y", 0.4451, 0.4016, 0.4124], ["O", 0.7928, 0.4296, 0.1444], ["O", 0.2807, 0.4147, 0.927], ["O", 0.0869, 0.1035, 0.6527], ["O", 0.1309, 0.2202, 0.9348], ["Ga", 0.5201, 0.0234, 0.2631], ["Ga", 0.6987, 0.6445, 0.8012], ["O", 0.458, 0.7357, 0.5409], ["Y", 0.8097, 0.8915, 0.3901], ["O", 0.0664, 0.4589, 0.0968], ["O", 0.298, 0.6842, 0.7641], ["O", 0.8106, 0.764, 0.7859], ["Y", 0.9657, 0.3824, 0.2733], ["Ga", 0.0475, 0.8825, 0.1509], ["O", 0.0974, 0.3486, 0.7275], ["Ga", 0.1382, 0.8992, 0.4052], ["Y", 0.5343, 0.5902, 0.168], ["Y", 0.7451, 0.4065, 0.6014], ["Y", 0.7031, 0.0355, 0.6887], ["O", 0.3306, 0.533, 0.4877], ["Ga", 0.6116, 0.0988, 0.9676], ["O", 0.8237, 0.4323, 0.412], ["O", 0.7393, 0.0491, 0.4929], ["Y", 0.499, 0.2365, 0.7567], ["Y", 0.3355, 0.833, 0.1377], ["Ga", 0.6622, 0.8389, 0.1246], ["Y", 0.9251, 0.1578, 0.4818], ["O", 0.4262, 0.0177, 0.1312], ["O", 0.6069, 0.5231, 0.3345], ["O", 0.4756, 0.2264, 0.96], ["O", 0.3612, 0.3813, 0.7023], ["O", 0.9209, 0.9412, 0.2313], ["O", 0.5075, 0.0169, 0.8653], ["O", 0.3455, 0.935, 0.643], ["O", 0.5235, 0.1094, 0.6033], ["O", 0.2381, 0.676, 0.0659], ["O", 0.2807, 0.2628, 0.1181], ["O", 0.9302, 0.076, 0.9796], ["O", 0.5541, 0.1716, 0.3205], ["O", 0.1992, 0.0486, 0.406], ["O", 0.4432, 0.9465, 0.3838], ["Y", 0.8702, 0.8936, 0.9117], ["O", 0.0799, 0.8143, 0.7111], ["O", 0.226, 0.7794, 0.4836], ["Y", 0.6796, 0.3372, 0.2768], ["Y", 0.4338, 0.521, 0.8241], ["O", 0.7415, 0.6978, 0.1539], ["O", 0.0348, 0.2104, 0.1852], ["Y", 0.3315, 0.077, 0.968], ["O", 0.4726, 0.3855, 0.2189], ["O", 0.5149, 0.7762, 0.102], ["O", 0.1053, 0.5915, 0.6007], ["O", 0.3095, 0.1632, 0.7786], ["O", 0.5434, 0.6826, 0.8224], ["O", 0.6015, 0.8738, 0.6377], ["O", 0.3643, 0.6661, 0.2686], ["Ga", 0.4663, 0.9083, 0.5364], ["Y", 0.4378, 0.8436, 0.7963], ["O", 0.8908, 0.9949, 0.7419], ["O", 0.9641, 0.5924, 0.2466], ["Y", 0.1704, 0.4222, 0.5298], ["O", 0.6034, 0.4034, 0.7705], ["Ga", 0.4255, 0.3405, 0.0689], ["O", 0.9963, 0.7925, 0.0227], ["Ga", 0.9881, 0.4541, 0.8035], ["Ga", 0.356, 0.6817, 0.4283], ["Y", 0.2756, 0.1069, 0.5854], ["Ga", 0.609, 0.1543, 0.4708], ["O", 0.6997, 0.6099, 0.631], ["O", 0.3083, 0.2693, 0.4694], ["O", 0.0227, 0.5915, 0.879], ["O", 0.6889, 0.1696, 0.8343], ["Ga", 0.0239, 0.9542, 0.6498], ["O", 0.1479, 0.8155, 0.2621], ["O", 0.8975, 0.4888, 0.6759], ["Y", 0.9269, 0.6726, 0.6424], ["Y", 0.1606, 0.7283, 0.9058], ["O", 0.5115, 0.4721, 0.0048]]}, "structure_after_r2scan": {"lattice_angstrom": [[11.369, 0.269, 0.211], [0.269, 11.394, 0.031], [0.211, 0.031, 10.976]], "sites_fractional": [["Ga", 0.056, 0.1374, 0.0554], ["O", 0.6662, 0.2242, 0.0971], ["O", 0.7065, 0.9719, 0.0224], ["Ga", 0.2655, 0.3244, 0.7681], ["Y", 0.789, 0.6244, 0.3165], ["O", 0.1541, 0.4341, 0.3101], ["O", 0.7864, 0.1937, 0.3443], ["Y", 0.159, 0.6006, 0.214], ["O", 0.3047, 0.889, 0.9457], ["O", 0.6206, 0.3315, 0.482], ["O", 0.6679, 0.9675, 0.254], ["O", 0.9961, 0.9241, 0.4993], ["O", 0.6671, 0.7685, 0.3907], ["O", 0.1623, 0.0211, 0.1118], ["Y", 0.8027, 0.1, 0.168], ["Ga", 0.1976, 0.7187, 0.6385], ["Y", 0.903, 0.5757, 0.0354], ["O", 0.8752, 0.7195, 0.4696], ["Ga", 0.6258, 0.72, 0.5426], ["Y", 0.7118, 0.372, 0.9487], ["O", 0.9024, 0.3539, 0.8796], ["Ga", 0.1858, 0.3574, 0.0189], ["Y", 0.918, 0.1787, 0.7989], ["Y", 0.1877, 0.2164, 0.3049], ["O", 0.8429, 0.2352, 0.627], ["O", 0.0348, 0.2854, 0.4274], ["O", 0.7513, 0.5579, 0.9195], ["Y", 0.4305, 0.3526, 0.4542], ["O", 0.8114, 0.4259, 0.1319], ["O", 0.2844, 0.4205, 0.9002], ["O", 0.066, 0.0952, 0.6642], ["O", 0.1417, 0.2181, 0.9422], ["Ga", 0.5087, 0.0272, 0.278], ["Ga", 0.6899, 0.6584, 0.8095], ["O", 0.4627, 0.7068, 0.5285], ["Y", 0.8161, 0.8869, 0.3938], ["O", 0.0797, 0.4653, 0.0781], ["O", 0.303, 0.6863, 0.758], ["O", 0.7885, 0.7822, 0.792], ["Y", 0.9649, 0.3953, 0.2634], ["Ga", 0.0562, 0.9035, 0.1554], ["O", 0.1202, 0.3561, 0.7111], ["Ga", 0.142, 0.8937, 0.4118], ["Y", 0.491, 0.5868, 0.1527], ["Y", 0.7548, 0.4108, 0.5958], ["Y", 0.6876, 0.997, 0.7036], ["O", 0.3156, 0.5079, 0.4833], ["Ga", 0.6112, 0.1025, 0.9729], ["O", 0.8161, 0.4495, 0.3963], ["O", 0.7639, 0.0289, 0.5135], ["Y", 0.5196, 0.2323, 0.7589], ["Y", 0.3416, 0.8434, 0.1535], ["Ga", 0.6587, 0.8478, 0.1341], ["Y", 0.935, 0.1416, 0.4816], ["O", 0.4287, 0.0226, 0.1343], ["O", 0.6235, 0.5497, 0.2724], ["O", 0.4759, 0.2103, 0.9683], ["O", 0.3987, 0.3751, 0.6793], ["O", 0.9261, 0.96, 0.2417], ["O", 0.5291, 0.0115, 0.8507], ["O", 0.3433, 0.9375, 0.6394], ["O", 0.5693, 0.1259, 0.61], ["O", 0.2735, 0.6643, 0.0587], ["O", 0.2883, 0.2705, 0.1213], ["O", 0.9258, 0.0752, 0.9922], ["O", 0.5269, 0.1617, 0.3606], ["O", 0.1764, 0.0492, 0.4124], ["O", 0.4196, 0.918, 0.3605], ["Y", 0.8659, 0.8818, 0.9402], ["O", 0.0789, 0.8115, 0.7283], ["O", 0.2431, 0.7833, 0.4894], ["Y", 0.6745, 0.3617, 0.2755], ["Y", 0.4454, 0.5152, 0.818], ["O", 0.7908, 0.7499, 0.1099], ["O", 0.0154, 0.215, 0.1949], ["Y", 0.3221, 0.0865, 0.9745], ["O", 0.4709, 0.3806, 0.2459], ["O", 0.5226, 0.7753, 0.1158], ["O", 0.103, 0.6105, 0.5841], ["O", 0.3215, 0.1692, 0.7729], ["O", 0.5328, 0.6821, 0.8375], ["O", 0.5784, 0.8623, 0.6228], ["O", 0.3468, 0.6628, 0.2721], ["Ga", 0.4392, 0.8744, 0.5172], ["Y", 0.4343, 0.848, 0.7982], ["O", 0.879, 0.986, 0.761], ["O", 0.9651, 0.5996, 0.2283], ["Y", 0.1348, 0.4303, 0.5162], ["O", 0.6156, 0.4024, 0.7706], ["Ga", 0.447, 0.3189, 0.0947], ["O", 0.0284, 0.8114, 0.0233], ["Ga", 0.9988, 0.4497, 0.7883], ["Ga", 0.3497, 0.6523, 0.4339], ["Y", 0.2502, 0.1026, 0.5978], ["Ga", 0.6547, 0.1601, 0.4655], ["O", 0.7039, 0.6131, 0.6391], ["O", 0.2725, 0.2585, 0.4806], ["O", 0.0187, 0.5951, 0.859], ["O", 0.7062, 0.171, 0.8459], ["Ga", 0.0114, 0.9456, 0.6663], ["O", 0.1504, 0.8182, 0.2615], ["O", 0.9226, 0.4827, 0.6462], ["Y", 0.9232, 0.6724, 0.6463], ["Y", 0.172, 0.7221, 0.911], ["O", 0.5094, 0.4491, 0.0066]]}, "run_times": ["r²SCAN and HSE06 on the channel in our DFT code, 2 runs (3 to 12 atoms): 17 to 235 s each on 16 vCPUs (AMD EPYC, Intel Xeon).", "melt, quench and vibrations of the glass with PET-MAD, 6 runs (105 atoms): 2,072 to 2,583 s each on 4 vCPUs (AMD EPYC).", "r²SCAN relaxation of the glass in our DFT code, 6 runs (105 atoms): 153 to 570 s each on 16 vCPUs (AMD EPYC, Intel Xeon).", "levels of the glass in our DFT code, once with HSE06 and twice with dielectric-dependent PBE0, 6 runs (105 atoms): 259 to 563 s each on 16 vCPUs (AMD EPYC, Intel Xeon).", "melt and quench of the film with PET-MAD, 16 runs (157 atoms): 2,466 to 3,402 s each on 4 vCPUs (AMD EPYC).", "relaxation of the sheet on the film with PET-MAD and D3, 16 runs (193 atoms): 459 to 888 s each on 4 vCPUs (AMD EPYC, Intel Xeon).", "r²SCAN+rVV10 relaxation of the stack in our DFT code, 15 runs (193 atoms): 101 to 223 s each on 16 vCPUs (AMD EPYC, Intel Xeon).", "r²SCAN+rVV10 relaxation of the stack in our DFT code, with no result as it stopped with an error, 2 runs: 400 to 484 s each on 16 vCPUs (AMD EPYC)."]}